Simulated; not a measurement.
{"material": "amorphous Ge₀.₇B₀.₃O₁.₁₃N₀.₄₈ on 4H-SiC", "family": "amorphous insulators on GaN and silicon carbide", "design": {"channel": "4H-SiC", "host": "Ge", "guest": "B", "share": 0.3, "nitrogen": 0.3}, "what": "one periodic stack of amorphous Ge₀.₇B₀.₃O₁.₁₃N₀.₄₈ and 4H-SiC(0001), with two interfaces", "formula": "B14C120Ge33H24N26O60Si120", "method": "Quenched from the melt with the learned potential PET-MAD, and partly relaxed in r²SCAN with the channel's inner planes held. The barriers use this stack's line-up, HSE06 edges for the channel, and dielectric-dependent PBE0 edges for the vibrating glass. The channel is two mirrored halves, whose backs are capped with hydrogen and face each other across a gap.", "check_against_measurements": {"summary": "Barriers for holes were compared with 18 photoemission values from three groups, mostly of simple oxides on GaN. A change of insulator within one group's values was 0.63 eV off, against 1.03 eV for predicting no change, but among the metal oxides alone it was hardly better than predicting no change. Barriers for electrons failed the same check (1.6 eV off, no better than no change), and oxynitrides, the interface's own dipole and the other properties are unchecked.", "properties": {"barrier for holes": {"bar": "missed, with an error in a change of 0.63 eV, where 0.5 was allowed and predicting no change gives 1.03", "least_change_taken_as_resolved": "0.65 eV"}}, "failed": {"barrier for electrons": "an error in a change of 1.63 eV, against a bar of 0.50 and 1.60 for predicting no change"}}, "known_limit": "Against 12 measured cases on GaN and SiC, ten of this method's conduction edges were within about 0.8 eV, as often high as low. MgO's was about 3 eV too low, and that of an oxide of Al and Ti 1.5 eV too high. So a change in the barrier for electrons between insulators was no better than predicting none.", "caveats": ["By our own rule, a cell is partly crystallised if its cations' strongest Bragg peak is over half a perfect crystal's. Glassy ones have 0.15 to 0.4 of it, and some lie between.", "The hybrid's gaps of these glasses can miss those of real films by about 2 eV either way. Silica's is 9.9 eV against a measured 8.9 (Afanas'ev and Stesmans, 2000), and MgO's barriers on GaN are 2.3 eV for holes and 0.1 for electrons, against a measured 1.2 and 2.8 (Supardan and colleagues, 2019)."], "quench_ps": 13.8, "partly_crystallised": false, "strongest_bragg_peak_of_the_cations": 0.175, "barriers_ev": {"electrons": null, "holes": null}, "r2scan_gap_at_one_k_point_ev": 0.014, "largest_force_left_ev_angstrom": 0.108, "structure_from_learned_potential": {"lattice_angstrom": [[9.228, 5.328, 0.0], [-9.228, 5.328, 0.0], [0.0, 0.0, 48.778]], "sites_fractional": [["Si", 0.9982, 0.5038, 0.5617], ["Si", 0.1689, 0.8379, 0.5589], ["Si", 0.9974, 0.0035, 0.561], ["Si", 0.1619, 0.3367, 0.5627], ["Si", 0.3333, 0.6724, 0.5629], ["Si", 0.3344, 0.1679, 0.5618], ["Si", 0.4976, 0.5016, 0.5614], ["Si", 0.6598, 0.8362, 0.5643], ["Si", 0.5075, 0.0071, 0.5616], ["Si", 0.6663, 0.3414, 0.5611], ["Si", 0.8382, 0.6777, 0.563], ["Si", 0.829, 0.1703, 0.562], ["C", 0.1659, 0.6677, 0.5487], ["C", 0.3382, 0.0051, 0.5482], ["C", 0.1673, 0.1712, 0.5498], ["C", 0.331, 0.5032, 0.5495], ["C", 0.4973, 0.8363, 0.5487], ["C", 0.4982, 0.3358, 0.5484], ["C", 0.6668, 0.6708, 0.5503], ["C", 0.8288, 0.0023, 0.5495], ["C", 0.6673, 0.1745, 0.5483], ["C", 0.8338, 0.5079, 0.5493], ["C", 0.0006, 0.8386, 0.5478], ["C", 0.9969, 0.3348, 0.5489], ["Si", 0.1668, 0.6663, 0.5102], ["Si", 0.3347, 0.0011, 0.5099], ["Si", 0.1669, 0.1678, 0.5106], ["Si", 0.3328, 0.5007, 0.5106], ["Si", 0.4994, 0.8335, 0.5104], ["Si", 0.4994, 0.3334, 0.51], ["Si", 0.6669, 0.6678, 0.511], ["Si", 0.8318, 0.0, 0.5107], ["Si", 0.6667, 0.1678, 0.51], ["Si", 0.8335, 0.5017, 0.5104], ["Si", 0.9993, 0.8338, 0.5098], ["Si", 0.9994, 0.3332, 0.5104], ["C", 0.1667, 0.5, 0.4974], ["C", 0.3333, 0.8333, 0.4974], ["C", 0.1667, 1.0, 0.4974], ["C", 0.3333, 0.3333, 0.4974], ["C", 0.5, 0.6667, 0.4974], ["C", 0.5, 0.1667, 0.4974], ["C", 0.6667, 0.5, 0.4974], ["C", 0.8333, 0.8333, 0.4974], ["C", 0.6667, 1.0, 0.4974], ["C", 0.8333, 0.3333, 0.4974], ["C", 0.0, 0.6667, 0.4974], ["C", 0.0, 0.1667, 0.4974], ["Si", 0.1667, 0.5, 0.4586], ["Si", 0.3333, 0.8333, 0.4586], ["Si", 0.1667, 1.0, 0.4586], ["Si", 0.3333, 0.3333, 0.4586], ["Si", 0.5, 0.6667, 0.4586], ["Si", 0.5, 0.1667, 0.4586], ["Si", 0.6667, 0.5, 0.4586], ["Si", 0.8333, 0.8333, 0.4586], ["Si", 0.6667, 1.0, 0.4586], ["Si", 0.8333, 0.3333, 0.4586], ["Si", 0.0, 0.6667, 0.4586], ["Si", 0.0, 0.1667, 0.4586], ["C", 0.1667, 0.6667, 0.4456], ["C", 0.3333, 0.0, 0.4456], ["C", 0.1667, 0.1667, 0.4456], ["C", 0.3333, 0.5, 0.4456], ["C", 0.5, 0.8333, 0.4456], ["C", 0.5, 0.3333, 0.4456], ["C", 0.6667, 0.6667, 0.4456], ["C", 0.8333, 0.0, 0.4456], ["C", 0.6667, 0.1667, 0.4456], ["C", 0.8333, 0.5, 0.4456], ["C", 0.0, 0.8333, 0.4456], ["C", 0.0, 0.3333, 0.4456], ["Si", 0.1667, 0.6667, 0.4069], ["Si", 0.3333, 0.0, 0.4069], ["Si", 0.1667, 0.1667, 0.4069], ["Si", 0.3333, 0.5, 0.4069], ["Si", 0.5, 0.8333, 0.4069], ["Si", 0.5, 0.3333, 0.4069], ["Si", 0.6667, 0.6667, 0.4069], ["Si", 0.8333, 0.0, 0.4069], ["Si", 0.6667, 0.1667, 0.4069], ["Si", 0.8333, 0.5, 0.4069], ["Si", 0.0, 0.8333, 0.4069], ["Si", 0.0, 0.3333, 0.4069], ["C", 1.0, 0.5, 0.3942], ["C", 0.1667, 0.8333, 0.3942], ["C", 0.0, 0.0, 0.3942], ["C", 0.1667, 0.3333, 0.3942], ["C", 0.3333, 0.6667, 0.3942], ["C", 0.3333, 0.1667, 0.3942], ["C", 0.5, 0.5, 0.3942], ["C", 0.6667, 0.8333, 0.3942], ["C", 0.5, 1.0, 0.3942], ["C", 0.6667, 0.3333, 0.3942], ["C", 0.8333, 0.6667, 0.3942], ["C", 0.8333, 0.1667, 0.3942], ["Si", 1.0, 0.5, 0.3553], ["Si", 0.1667, 0.8333, 0.3553], ["Si", 0.0, 0.0, 0.3553], ["Si", 0.1667, 0.3333, 0.3553], ["Si", 0.3333, 0.6667, 0.3553], ["Si", 0.3333, 0.1667, 0.3553], ["Si", 0.5, 0.5, 0.3553], ["Si", 0.6667, 0.8333, 0.3553], ["Si", 0.5, 1.0, 0.3553], ["Si", 0.6667, 0.3333, 0.3553], ["Si", 0.8333, 0.6667, 0.3553], ["Si", 0.8333, 0.1667, 0.3553], ["C", 0.1667, 0.6667, 0.3424], ["C", 0.3333, 0.0, 0.3424], ["C", 0.1667, 0.1667, 0.3424], ["C", 0.3333, 0.5, 0.3424], ["C", 0.5, 0.8333, 0.3424], ["C", 0.5, 0.3333, 0.3424], ["C", 0.6667, 0.6667, 0.3424], ["C", 0.8333, 0.0, 0.3424], ["C", 0.6667, 0.1667, 0.3424], ["C", 0.8333, 0.5, 0.3424], ["C", 0.0, 0.8333, 0.3424], ["C", 0.0, 0.3333, 0.3424], ["H", 0.1667, 0.6667, 0.3205], ["H", 0.3333, 0.0, 0.3205], ["H", 0.1667, 0.1667, 0.3205], ["H", 0.3333, 0.5, 0.3205], ["H", 0.5, 0.8333, 0.3205], ["H", 0.5, 0.3333, 0.3205], ["H", 0.6667, 0.6667, 0.3205], ["H", 0.8333, 0.0, 0.3205], ["H", 0.6667, 0.1667, 0.3205], ["H", 0.8333, 0.5, 0.3205], ["H", 0.0, 0.8333, 0.3205], ["H", 0.0, 0.3333, 0.3205], ["Si", 0.9931, 0.5012, 0.9987], ["Si", 0.1678, 0.834, 0.9983], ["Si", 0.9977, 0.0008, 0.0006], ["Si", 0.164, 0.3346, 0.0007], ["Si", 0.3276, 0.668, 0.9984], ["Si", 0.3324, 0.1734, 0.9984], ["Si", 0.4992, 0.5026, 0.0005], ["Si", 0.665, 0.8335, 0.001], ["Si", 0.4989, 0.0023, 0.0011], ["Si", 0.6673, 0.3341, 0.0013], ["Si", 0.8307, 0.6637, 0.9994], ["Si", 0.8297, 0.1632, 0.0015], ["C", 0.1626, 0.6662, 0.0124], ["C", 0.3313, 0.004, 0.0118], ["C", 0.1653, 0.1676, 0.013], ["C", 0.3314, 0.503, 0.0128], ["C", 0.4962, 0.8326, 0.0126], ["C", 0.499, 0.3348, 0.0129], ["C", 0.666, 0.6672, 0.0129], ["C", 0.8319, 0.9996, 0.0143], ["C", 0.6657, 0.1665, 0.0143], ["C", 0.8311, 0.5007, 0.014], ["C", 0.9996, 0.8331, 0.0117], ["C", 0.9963, 0.334, 0.012], ["Si", 0.1658, 0.6665, 0.0511], ["Si", 0.3326, 0.001, 0.0511], ["Si", 0.1668, 0.1667, 0.0515], ["Si", 0.3331, 0.5011, 0.0514], ["Si", 0.4988, 0.8327, 0.0514], ["Si", 0.4995, 0.3333, 0.0515], ["Si", 0.6666, 0.6664, 0.0516], ["Si", 0.8332, 1.0, 0.0522], ["Si", 0.6666, 0.1666, 0.0523], ["Si", 0.8333, 0.5005, 0.0519], ["Si", 0.0002, 0.8329, 0.051], ["Si", 0.9994, 0.3339, 0.0513], ["C", 0.1667, 0.5, 0.0644], ["C", 0.3333, 0.8333, 0.0644], ["C", 0.1667, 1.0, 0.0644], ["C", 0.3333, 0.3333, 0.0644], ["C", 0.5, 0.6667, 0.0644], ["C", 0.5, 0.1667, 0.0644], ["C", 0.6667, 0.5, 0.0644], ["C", 0.8333, 0.8333, 0.0644], ["C", 0.6667, 1.0, 0.0644], ["C", 0.8333, 0.3333, 0.0644], ["C", 0.0, 0.6667, 0.0644], ["C", 0.0, 0.1667, 0.0644], ["Si", 0.1667, 0.5, 0.1032], ["Si", 0.3333, 0.8333, 0.1032], ["Si", 0.1667, 1.0, 0.1032], ["Si", 0.3333, 0.3333, 0.1032], ["Si", 0.5, 0.6667, 0.1032], ["Si", 0.5, 0.1667, 0.1032], ["Si", 0.6667, 0.5, 0.1032], ["Si", 0.8333, 0.8333, 0.1032], ["Si", 0.6667, 1.0, 0.1032], ["Si", 0.8333, 0.3333, 0.1032], ["Si", 0.0, 0.6667, 0.1032], ["Si", 0.0, 0.1667, 0.1032], ["C", 0.1667, 0.6667, 0.1162], ["C", 0.3333, 0.0, 0.1162], ["C", 0.1667, 0.1667, 0.1162], ["C", 0.3333, 0.5, 0.1162], ["C", 0.5, 0.8333, 0.1162], ["C", 0.5, 0.3333, 0.1162], ["C", 0.6667, 0.6667, 0.1162], ["C", 0.8333, 0.0, 0.1162], ["C", 0.6667, 0.1667, 0.1162], ["C", 0.8333, 0.5, 0.1162], ["C", 0.0, 0.8333, 0.1162], ["C", 0.0, 0.3333, 0.1162], ["Si", 0.1667, 0.6667, 0.1549], ["Si", 0.3333, 0.0, 0.1549], ["Si", 0.1667, 0.1667, 0.1549], ["Si", 0.3333, 0.5, 0.1549], ["Si", 0.5, 0.8333, 0.1549], ["Si", 0.5, 0.3333, 0.1549], ["Si", 0.6667, 0.6667, 0.1549], ["Si", 0.8333, 0.0, 0.1549], ["Si", 0.6667, 0.1667, 0.1549], ["Si", 0.8333, 0.5, 0.1549], ["Si", 0.0, 0.8333, 0.1549], ["Si", 0.0, 0.3333, 0.1549], ["C", 1.0, 0.5, 0.1676], ["C", 0.1667, 0.8333, 0.1676], ["C", 0.0, 0.0, 0.1676], ["C", 0.1667, 0.3333, 0.1676], ["C", 0.3333, 0.6667, 0.1676], ["C", 0.3333, 0.1667, 0.1676], ["C", 0.5, 0.5, 0.1676], ["C", 0.6667, 0.8333, 0.1676], ["C", 0.5, 1.0, 0.1676], ["C", 0.6667, 0.3333, 0.1676], ["C", 0.8333, 0.6667, 0.1676], ["C", 0.8333, 0.1667, 0.1676], ["Si", 1.0, 0.5, 0.2065], ["Si", 0.1667, 0.8333, 0.2065], ["Si", 0.0, 0.0, 0.2065], ["Si", 0.1667, 0.3333, 0.2065], ["Si", 0.3333, 0.6667, 0.2065], ["Si", 0.3333, 0.1667, 0.2065], ["Si", 0.5, 0.5, 0.2065], ["Si", 0.6667, 0.8333, 0.2065], ["Si", 0.5, 1.0, 0.2065], ["Si", 0.6667, 0.3333, 0.2065], ["Si", 0.8333, 0.6667, 0.2065], ["Si", 0.8333, 0.1667, 0.2065], ["C", 0.1667, 0.6667, 0.2194], ["C", 0.3333, 0.0, 0.2194], ["C", 0.1667, 0.1667, 0.2194], ["C", 0.3333, 0.5, 0.2194], ["C", 0.5, 0.8333, 0.2194], ["C", 0.5, 0.3333, 0.2194], ["C", 0.6667, 0.6667, 0.2194], ["C", 0.8333, 0.0, 0.2194], ["C", 0.6667, 0.1667, 0.2194], ["C", 0.8333, 0.5, 0.2194], ["C", 0.0, 0.8333, 0.2194], ["C", 0.0, 0.3333, 0.2194], ["H", 0.1667, 0.6667, 0.2413], ["H", 0.3333, 0.0, 0.2413], ["H", 0.1667, 0.1667, 0.2413], ["H", 0.3333, 0.5, 0.2413], ["H", 0.5, 0.8333, 0.2413], ["H", 0.5, 0.3333, 0.2413], ["H", 0.6667, 0.6667, 0.2413], ["H", 0.8333, 0.0, 0.2413], ["H", 0.6667, 0.1667, 0.2413], ["H", 0.8333, 0.5, 0.2413], ["H", 0.0, 0.8333, 0.2413], ["H", 0.0, 0.3333, 0.2413], ["Ge", 0.172, 0.8333, 0.657], ["B", 0.4303, 0.9015, 0.8946], ["O", 0.5919, 0.5127, 0.7892], ["O", 0.1721, 0.4494, 0.8443], ["O", 0.6763, 0.8402, 0.9679], ["N", 0.1225, 0.9486, 0.6369], ["O", 0.6384, 0.8368, 0.5968], ["O", 0.3583, 0.5905, 0.8853], ["O", 0.6607, 0.5009, 0.8583], ["N", 0.996, 0.3246, 0.8033], ["O", 0.9186, 0.523, 0.6942], ["O", 0.375, 0.3754, 0.8772], ["O", 0.7044, 0.3268, 0.8011], ["O", 0.5869, 0.4168, 0.6982], ["O", 0.6054, 0.3664, 0.7526], ["O", 0.978, 0.3694, 0.6473], ["N", 0.6825, 0.3294, 0.9665], ["O", 0.4009, 0.8731, 0.9218], ["Ge", 0.8024, 0.233, 0.8017], ["Ge", 0.2226, 0.7926, 0.8064], ["Ge", 0.1209, 0.4295, 0.7752], ["O", 0.0537, 0.5416, 0.7611], ["B", 0.6758, 0.1278, 0.6105], ["O", 0.7511, 0.1337, 0.8324], ["Ge", 0.9541, 0.8605, 0.6172], ["O", 0.3373, 0.4701, 0.6458], ["O", 0.0322, 0.6615, 0.6461], ["O", 0.3854, 0.272, 0.8277], ["O", 0.171, 0.3374, 0.9674], ["O", 0.1759, 0.8439, 0.5917], ["B", 0.3947, 0.7146, 0.7815], ["O", 0.8264, 0.8502, 0.6411], ["B", 0.5913, 0.4812, 0.7622], ["O", 0.1578, 0.3506, 0.6915], ["Ge", 0.5877, 0.2251, 0.7741], ["Ge", 0.2272, 0.0145, 0.7097], ["B", 0.3523, 0.4647, 0.8938], ["O", 0.9573, 0.6863, 0.7441], ["N", 0.0476, 0.7371, 0.7899], ["Ge", 0.092, 0.1694, 0.6848], ["N", 0.8183, 0.1877, 0.5976], ["O", 0.9769, 0.5042, 0.9656], ["N", 0.5517, 0.7781, 0.7836], ["Ge", 0.0271, 0.5256, 0.6665], ["N", 0.6911, 0.119, 0.7722], ["O", 0.5712, 0.0145, 0.677], ["N", 0.153, 0.3523, 0.5983], ["Ge", 0.5815, 0.425, 0.6166], ["O", 0.336, 0.9164, 0.8772], ["N", 0.8261, 0.9626, 0.9147], ["Ge", 0.3033, 0.5124, 0.6783], ["N", 0.4838, 0.5915, 0.8332], ["O", 0.8423, 0.1656, 0.8764], ["O", 0.6656, 0.9044, 0.729], ["N", 0.6228, 0.4612, 0.6501], ["Ge", 0.3279, 0.5018, 0.6112], ["O", 0.9944, 0.0018, 0.594], ["B", 0.5924, 0.1307, 0.6617], ["O", 0.662, 0.3532, 0.5947], ["O", 0.4883, 0.4986, 0.967], ["Ge", 0.3298, 0.3585, 0.9518], ["O", 0.1841, 0.8375, 0.9651], ["Ge", 0.6177, 0.6774, 0.805], ["Ge", 0.066, 0.1213, 0.766], ["B", 0.6174, 0.925, 0.6667], ["O", 0.5536, 0.2219, 0.6727], ["N", 0.2946, 0.7477, 0.8382], ["N", 0.7981, 0.7347, 0.7055], ["Ge", 0.6592, 0.1649, 0.9523], ["Ge", 0.2882, 0.1072, 0.8108], ["O", 0.5104, 0.017, 0.9679], ["Ge", 0.7271, 0.035, 0.8998], ["O", 0.9925, 0.4973, 0.5951], ["N", 0.1251, 0.8374, 0.6945], ["N", 0.1018, 0.0493, 0.7984], ["N", 0.7377, 0.4625, 0.9151], ["Ge", 0.0672, 0.2649, 0.8347], ["O", 0.343, 0.1576, 0.5958], ["B", 0.0207, 0.6485, 0.765], ["Ge", 0.8283, 0.9714, 0.9496], ["Ge", 0.8275, 0.9013, 0.7236], ["O", 0.3319, 0.2004, 0.9647], ["O", 0.8221, 0.6446, 0.9663], ["O", 0.9854, 0.0044, 0.9673], ["Ge", 0.7692, 0.4642, 0.8799], ["O", 0.7555, 0.3194, 0.8601], ["O", 0.8098, 0.1385, 0.9671], ["B", 0.3211, 0.0749, 0.7531], ["O", 0.1776, 0.0423, 0.7455], ["B", 0.5892, 0.3659, 0.6723], ["O", 0.6741, 0.1486, 0.9183], ["O", 0.6708, 0.1608, 0.6374], ["B", 0.3102, 0.8806, 0.8503], ["N", 0.4789, 0.4836, 0.5966], ["O", 0.9849, 0.0975, 0.6557], ["O", 0.5586, 0.9267, 0.8834], ["Ge", 0.336, 0.6081, 0.8489], ["O", 0.854, 0.6989, 0.5968], ["N", 0.2721, 0.9512, 0.8287], ["Ge", 0.6816, 0.9441, 0.7651], ["O", 0.248, 0.1507, 0.6873], ["N", 0.1418, 0.3007, 0.755], ["O", 0.753, 0.9546, 0.6752], ["B", 0.7798, 0.2082, 0.8568], ["B", 0.0423, 0.6383, 0.8951], ["O", 0.3834, 0.0564, 0.7297], ["O", 0.3176, 0.6739, 0.965], ["Ge", 0.2787, 0.9922, 0.6142], ["Ge", 0.9473, 0.6893, 0.7082], ["O", 0.339, 0.8072, 0.7789], ["Ge", 0.9838, 0.3444, 0.6115], ["O", 0.3025, 0.5681, 0.785], ["N", 0.3414, 0.6719, 0.599], ["N", 0.5373, 0.0207, 0.5968], ["Ge", 0.6059, 0.5808, 0.7083], ["O", 0.9879, 0.0539, 0.7116], ["O", 0.313, 0.4186, 0.9205], ["N", 0.1104, 0.6531, 0.9176], ["O", 0.5453, 0.82, 0.6475], ["N", 0.3505, 0.912, 0.6384], ["Ge", 0.2481, 0.7537, 0.9413], ["Ge", 0.8188, 0.4974, 0.9473], ["Ge", 0.4828, 0.4318, 0.8473], ["O", 0.2122, 0.6112, 0.677], ["N", 0.3895, 0.1229, 0.7787], ["O", 0.4643, 0.6072, 0.6962], ["O", 0.9591, 0.6081, 0.8738], ["N", 0.8765, 0.9501, 0.7622], ["Ge", 0.9525, 0.8519, 0.7959], ["B", 0.8559, 0.9654, 0.6568], ["O", 0.5767, 0.5699, 0.7436], ["Ge", 0.4746, 0.8441, 0.6163], ["N", 0.8003, 0.7859, 0.8163]]}, "structure_after_r2scan": {"lattice_angstrom": [[9.228, 5.328, 0.0], [-9.228, 5.328, 0.0], [0.0, 0.0, 48.778]], "sites_fractional": [["Si", 0.9991, 0.5008, 0.5619], ["Si", 0.1708, 0.8349, 0.559], ["Si", 0.9993, 0.0004, 0.5613], ["Si", 0.1637, 0.334, 0.5621], ["Si", 0.3342, 0.6684, 0.5628], ["Si", 0.3357, 0.1645, 0.5619], ["Si", 0.4993, 0.4985, 0.5613], ["Si", 0.6625, 0.8333, 0.5638], ["Si", 0.509, 0.004, 0.5615], ["Si", 0.6674, 0.3381, 0.561], ["Si", 0.8401, 0.6741, 0.5628], ["Si", 0.8307, 0.1676, 0.5617], ["C", 0.1666, 0.6647, 0.5488], ["C", 0.3391, 0.0022, 0.5482], ["C", 0.1684, 0.168, 0.5499], ["C", 0.3327, 0.5005, 0.5493], ["C", 0.4984, 0.8331, 0.5487], ["C", 0.499, 0.3325, 0.5485], ["C", 0.6682, 0.6678, 0.5502], ["C", 0.8309, 0.9997, 0.5496], ["C", 0.6683, 0.1718, 0.5482], ["C", 0.8346, 0.5045, 0.5493], ["C", 0.0026, 0.8362, 0.5479], ["C", 0.9982, 0.3326, 0.5487], ["Si", 0.1669, 0.6658, 0.5102], ["Si", 0.3352, 0.001, 0.5099], ["Si", 0.1673, 0.1672, 0.5106], ["Si", 0.3332, 0.5004, 0.5105], ["Si", 0.4995, 0.8331, 0.5104], ["Si", 0.4996, 0.3329, 0.5101], ["Si", 0.6673, 0.6674, 0.511], ["Si", 0.8324, 0.9997, 0.5107], ["Si", 0.6669, 0.1676, 0.51], ["Si", 0.8338, 0.5013, 0.5105], ["Si", 0.9999, 0.8336, 0.5099], ["Si", 0.9996, 0.3329, 0.5103], ["C", 0.1667, 0.5, 0.4974], ["C", 0.3333, 0.8333, 0.4974], ["C", 0.1667, 1.0, 0.4974], ["C", 0.3333, 0.3333, 0.4974], ["C", 0.5, 0.6667, 0.4974], ["C", 0.5, 0.1667, 0.4974], ["C", 0.6667, 0.5, 0.4974], ["C", 0.8333, 0.8333, 0.4974], ["C", 0.6667, 1.0, 0.4974], ["C", 0.8333, 0.3333, 0.4974], ["C", 0.0, 0.6667, 0.4974], ["C", 0.0, 0.1667, 0.4974], ["Si", 0.1667, 0.5, 0.4586], ["Si", 0.3333, 0.8333, 0.4586], ["Si", 0.1667, 1.0, 0.4586], ["Si", 0.3333, 0.3333, 0.4586], ["Si", 0.5, 0.6667, 0.4586], ["Si", 0.5, 0.1667, 0.4586], ["Si", 0.6667, 0.5, 0.4586], ["Si", 0.8333, 0.8333, 0.4586], ["Si", 0.6667, 1.0, 0.4586], ["Si", 0.8333, 0.3333, 0.4586], ["Si", 0.0, 0.6667, 0.4586], ["Si", 0.0, 0.1667, 0.4586], ["C", 0.1667, 0.6667, 0.4456], ["C", 0.3333, 0.0, 0.4456], ["C", 0.1667, 0.1667, 0.4456], ["C", 0.3333, 0.5, 0.4456], ["C", 0.5, 0.8333, 0.4456], ["C", 0.5, 0.3333, 0.4456], ["C", 0.6667, 0.6667, 0.4456], ["C", 0.8333, 0.0, 0.4456], ["C", 0.6667, 0.1667, 0.4456], ["C", 0.8333, 0.5, 0.4456], ["C", 0.0, 0.8333, 0.4456], ["C", 0.0, 0.3333, 0.4456], ["Si", 0.1667, 0.6667, 0.4069], ["Si", 0.3333, 0.0, 0.4069], ["Si", 0.1667, 0.1667, 0.4069], ["Si", 0.3333, 0.5, 0.4069], ["Si", 0.5, 0.8333, 0.4069], ["Si", 0.5, 0.3333, 0.4069], ["Si", 0.6667, 0.6667, 0.4069], ["Si", 0.8333, 0.0, 0.4069], ["Si", 0.6667, 0.1667, 0.4069], ["Si", 0.8333, 0.5, 0.4069], ["Si", 0.0, 0.8333, 0.4069], ["Si", 0.0, 0.3333, 0.4069], ["C", 1.0, 0.5, 0.3942], ["C", 0.1667, 0.8333, 0.3942], ["C", 0.0, 0.0, 0.3942], ["C", 0.1667, 0.3333, 0.3942], ["C", 0.3333, 0.6667, 0.3942], ["C", 0.3333, 0.1667, 0.3942], ["C", 0.5, 0.5, 0.3942], ["C", 0.6667, 0.8333, 0.3942], ["C", 0.5, 1.0, 0.3942], ["C", 0.6667, 0.3333, 0.3942], ["C", 0.8333, 0.6667, 0.3942], ["C", 0.8333, 0.1667, 0.3942], ["Si", 1.0, 0.5, 0.3553], ["Si", 0.1667, 0.8333, 0.3553], ["Si", 0.0, 0.0, 0.3553], ["Si", 0.1667, 0.3333, 0.3553], ["Si", 0.3333, 0.6667, 0.3553], ["Si", 0.3333, 0.1667, 0.3553], ["Si", 0.5, 0.5, 0.3553], ["Si", 0.6667, 0.8333, 0.3553], ["Si", 0.5, 1.0, 0.3553], ["Si", 0.6667, 0.3333, 0.3553], ["Si", 0.8333, 0.6667, 0.3553], ["Si", 0.8333, 0.1667, 0.3553], ["C", 0.1667, 0.6667, 0.3424], ["C", 0.3333, 0.0, 0.3424], ["C", 0.1667, 0.1667, 0.3424], ["C", 0.3333, 0.5, 0.3424], ["C", 0.5, 0.8333, 0.3424], ["C", 0.5, 0.3333, 0.3424], ["C", 0.6667, 0.6667, 0.3424], ["C", 0.8333, 0.0, 0.3424], ["C", 0.6667, 0.1667, 0.3424], ["C", 0.8333, 0.5, 0.3424], ["C", 0.0, 0.8333, 0.3424], ["C", 0.0, 0.3333, 0.3424], ["H", 0.1667, 0.6667, 0.3205], ["H", 0.3333, 0.0, 0.3205], ["H", 0.1667, 0.1667, 0.3205], ["H", 0.3333, 0.5, 0.3205], ["H", 0.5, 0.8333, 0.3205], ["H", 0.5, 0.3333, 0.3205], ["H", 0.6667, 0.6667, 0.3205], ["H", 0.8333, 0.0, 0.3205], ["H", 0.6667, 0.1667, 0.3205], ["H", 0.8333, 0.5, 0.3205], ["H", 0.0, 0.8333, 0.3205], ["H", 0.0, 0.3333, 0.3205], ["Si", 0.9958, 0.4992, 0.9993], ["Si", 0.1699, 0.8315, 0.9982], ["Si", 0.0002, 0.9989, 0.0011], ["Si", 0.1655, 0.3325, 0.0006], ["Si", 0.3296, 0.6649, 0.999], ["Si", 0.3328, 0.1695, 0.9989], ["Si", 0.4995, 0.4996, 0.0003], ["Si", 0.6654, 0.8307, 0.0013], ["Si", 0.4996, 0.9998, 0.0011], ["Si", 0.6676, 0.3317, 0.001], ["Si", 0.8317, 0.6616, 0.9992], ["Si", 0.8318, 0.1611, 0.0017], ["C", 0.1642, 0.6642, 0.0125], ["C", 0.3321, 0.0011, 0.0119], ["C", 0.1663, 0.1658, 0.0132], ["C", 0.3324, 0.5004, 0.0129], ["C", 0.4974, 0.8309, 0.0127], ["C", 0.5002, 0.3325, 0.0128], ["C", 0.6665, 0.6645, 0.0127], ["C", 0.833, 0.9972, 0.0143], ["C", 0.6668, 0.1645, 0.0139], ["C", 0.8319, 0.4984, 0.0137], ["C", 0.0009, 0.8304, 0.0114], ["C", 0.9979, 0.332, 0.012], ["Si", 0.1661, 0.6663, 0.0511], ["Si", 0.3327, 0.0005, 0.0511], ["Si", 0.167, 0.1665, 0.0516], ["Si", 0.3333, 0.5006, 0.0514], ["Si", 0.4991, 0.8325, 0.0515], ["Si", 0.5, 0.3331, 0.0514], ["Si", 0.6667, 0.6658, 0.0515], ["Si", 0.8334, 0.9997, 0.0522], ["Si", 0.6668, 0.1666, 0.0521], ["Si", 0.8332, 0.5001, 0.0517], ["Si", 0.0005, 0.8324, 0.0509], ["Si", 0.9998, 0.3335, 0.0513], ["C", 0.1667, 0.5, 0.0644], ["C", 0.3333, 0.8333, 0.0644], ["C", 0.1667, 1.0, 0.0644], ["C", 0.3333, 0.3333, 0.0644], ["C", 0.5, 0.6667, 0.0644], ["C", 0.5, 0.1667, 0.0644], ["C", 0.6667, 0.5, 0.0644], ["C", 0.8333, 0.8333, 0.0644], ["C", 0.6667, 1.0, 0.0644], ["C", 0.8333, 0.3333, 0.0644], ["C", 0.0, 0.6667, 0.0644], ["C", 0.0, 0.1667, 0.0644], ["Si", 0.1667, 0.5, 0.1032], ["Si", 0.3333, 0.8333, 0.1032], ["Si", 0.1667, 1.0, 0.1032], ["Si", 0.3333, 0.3333, 0.1032], ["Si", 0.5, 0.6667, 0.1032], ["Si", 0.5, 0.1667, 0.1032], ["Si", 0.6667, 0.5, 0.1032], ["Si", 0.8333, 0.8333, 0.1032], ["Si", 0.6667, 1.0, 0.1032], ["Si", 0.8333, 0.3333, 0.1032], ["Si", 0.0, 0.6667, 0.1032], ["Si", 0.0, 0.1667, 0.1032], ["C", 0.1667, 0.6667, 0.1162], ["C", 0.3333, 0.0, 0.1162], ["C", 0.1667, 0.1667, 0.1162], ["C", 0.3333, 0.5, 0.1162], ["C", 0.5, 0.8333, 0.1162], ["C", 0.5, 0.3333, 0.1162], ["C", 0.6667, 0.6667, 0.1162], ["C", 0.8333, 0.0, 0.1162], ["C", 0.6667, 0.1667, 0.1162], ["C", 0.8333, 0.5, 0.1162], ["C", 0.0, 0.8333, 0.1162], ["C", 0.0, 0.3333, 0.1162], ["Si", 0.1667, 0.6667, 0.1549], ["Si", 0.3333, 0.0, 0.1549], ["Si", 0.1667, 0.1667, 0.1549], ["Si", 0.3333, 0.5, 0.1549], ["Si", 0.5, 0.8333, 0.1549], ["Si", 0.5, 0.3333, 0.1549], ["Si", 0.6667, 0.6667, 0.1549], ["Si", 0.8333, 0.0, 0.1549], ["Si", 0.6667, 0.1667, 0.1549], ["Si", 0.8333, 0.5, 0.1549], ["Si", 0.0, 0.8333, 0.1549], ["Si", 0.0, 0.3333, 0.1549], ["C", 1.0, 0.5, 0.1676], ["C", 0.1667, 0.8333, 0.1676], ["C", 0.0, 0.0, 0.1676], ["C", 0.1667, 0.3333, 0.1676], ["C", 0.3333, 0.6667, 0.1676], ["C", 0.3333, 0.1667, 0.1676], ["C", 0.5, 0.5, 0.1676], ["C", 0.6667, 0.8333, 0.1676], ["C", 0.5, 1.0, 0.1676], ["C", 0.6667, 0.3333, 0.1676], ["C", 0.8333, 0.6667, 0.1676], ["C", 0.8333, 0.1667, 0.1676], ["Si", 1.0, 0.5, 0.2065], ["Si", 0.1667, 0.8333, 0.2065], ["Si", 0.0, 0.0, 0.2065], ["Si", 0.1667, 0.3333, 0.2065], ["Si", 0.3333, 0.6667, 0.2065], ["Si", 0.3333, 0.1667, 0.2065], ["Si", 0.5, 0.5, 0.2065], ["Si", 0.6667, 0.8333, 0.2065], ["Si", 0.5, 1.0, 0.2065], ["Si", 0.6667, 0.3333, 0.2065], ["Si", 0.8333, 0.6667, 0.2065], ["Si", 0.8333, 0.1667, 0.2065], ["C", 0.1667, 0.6667, 0.2194], ["C", 0.3333, 0.0, 0.2194], ["C", 0.1667, 0.1667, 0.2194], ["C", 0.3333, 0.5, 0.2194], ["C", 0.5, 0.8333, 0.2194], ["C", 0.5, 0.3333, 0.2194], ["C", 0.6667, 0.6667, 0.2194], ["C", 0.8333, 0.0, 0.2194], ["C", 0.6667, 0.1667, 0.2194], ["C", 0.8333, 0.5, 0.2194], ["C", 0.0, 0.8333, 0.2194], ["C", 0.0, 0.3333, 0.2194], ["H", 0.1667, 0.6667, 0.2413], ["H", 0.3333, 0.0, 0.2413], ["H", 0.1667, 0.1667, 0.2413], ["H", 0.3333, 0.5, 0.2413], ["H", 0.5, 0.8333, 0.2413], ["H", 0.5, 0.3333, 0.2413], ["H", 0.6667, 0.6667, 0.2413], ["H", 0.8333, 0.0, 0.2413], ["H", 0.6667, 0.1667, 0.2413], ["H", 0.8333, 0.5, 0.2413], ["H", 0.0, 0.8333, 0.2413], ["H", 0.0, 0.3333, 0.2413], ["Ge", 0.1817, 0.8212, 0.6567], ["B", 0.4384, 0.8822, 0.8952], ["O", 0.6214, 0.4849, 0.789], ["O", 0.2075, 0.4113, 0.8416], ["O", 0.6767, 0.8354, 0.9681], ["N", 0.1262, 0.9327, 0.6368], ["O", 0.6428, 0.8322, 0.5965], ["O", 0.3751, 0.5658, 0.8841], ["O", 0.6943, 0.4831, 0.8563], ["N", 0.0187, 0.286, 0.803], ["O", 0.9341, 0.5019, 0.6946], ["O", 0.4176, 0.3629, 0.8797], ["O", 0.7324, 0.3042, 0.8012], ["O", 0.6045, 0.3875, 0.6981], ["O", 0.6338, 0.3399, 0.7522], ["O", 0.9891, 0.3555, 0.6471], ["N", 0.6859, 0.3257, 0.9657], ["O", 0.4119, 0.8612, 0.9225], ["Ge", 0.8255, 0.206, 0.8023], ["Ge", 0.2491, 0.7666, 0.8056], ["Ge", 0.1445, 0.4044, 0.7758], ["O", 0.0732, 0.5133, 0.7621], ["B", 0.6798, 0.1169, 0.6108], ["O", 0.7768, 0.1101, 0.8333], ["Ge", 0.9588, 0.8524, 0.617], ["O", 0.3354, 0.4532, 0.6453], ["O", 0.0514, 0.6452, 0.6465], ["O", 0.4062, 0.2449, 0.8299], ["O", 0.1731, 0.3333, 0.9672], ["O", 0.1841, 0.84, 0.5917], ["B", 0.4189, 0.686, 0.7816], ["O", 0.8298, 0.8326, 0.6413], ["B", 0.617, 0.4531, 0.7618], ["O", 0.171, 0.3268, 0.6921], ["Ge", 0.613, 0.2004, 0.7745], ["Ge", 0.2456, 0.9945, 0.7101], ["B", 0.3734, 0.4437, 0.8941], ["O", 0.9824, 0.6633, 0.7444], ["N", 0.0734, 0.7142, 0.7897], ["Ge", 0.1027, 0.1447, 0.6858], ["N", 0.821, 0.1831, 0.5973], ["O", 0.9823, 0.5014, 0.9658], ["N", 0.5753, 0.7482, 0.784], ["Ge", 0.0459, 0.5098, 0.6672], ["N", 0.7124, 0.0907, 0.7735], ["O", 0.5749, 0.9907, 0.6781], ["N", 0.1552, 0.349, 0.5977], ["Ge", 0.5652, 0.3998, 0.6163], ["O", 0.3384, 0.8797, 0.877], ["N", 0.8295, 0.9484, 0.9162], ["Ge", 0.3161, 0.4899, 0.679], ["N", 0.5104, 0.565, 0.8331], ["O", 0.8598, 0.1509, 0.8779], ["O", 0.6844, 0.878, 0.7305], ["N", 0.6003, 0.4268, 0.6501], ["Ge", 0.3292, 0.4948, 0.6112], ["O", 0.9979, 0.9963, 0.5945], ["B", 0.587, 0.0999, 0.6615], ["O", 0.6624, 0.3464, 0.5947], ["O", 0.4879, 0.4917, 0.9668], ["Ge", 0.3301, 0.3481, 0.9522], ["O", 0.1893, 0.8325, 0.9648], ["Ge", 0.6398, 0.6458, 0.8048], ["Ge", 0.0886, 0.0966, 0.7665], ["B", 0.6205, 0.9015, 0.6674], ["O", 0.5383, 0.1867, 0.671], ["N", 0.313, 0.7162, 0.8375], ["N", 0.8138, 0.7073, 0.7061], ["Ge", 0.6623, 0.1591, 0.9524], ["Ge", 0.3136, 0.0833, 0.8117], ["O", 0.5112, 0.0144, 0.9677], ["Ge", 0.7348, 0.0254, 0.9013], ["O", 0.9929, 0.4907, 0.5952], ["N", 0.1397, 0.8189, 0.6946], ["N", 0.1258, 0.0272, 0.7993], ["N", 0.7616, 0.4696, 0.9143], ["Ge", 0.0836, 0.2271, 0.8359], ["O", 0.347, 0.1522, 0.5962], ["B", 0.0437, 0.6233, 0.7651], ["Ge", 0.832, 0.9663, 0.9512], ["Ge", 0.8437, 0.872, 0.7243], ["O", 0.3321, 0.1919, 0.9651], ["O", 0.8238, 0.6402, 0.9657], ["O", 0.9907, 0.0021, 0.9677], ["Ge", 0.7833, 0.4303, 0.8799], ["O", 0.7337, 0.2679, 0.8618], ["O", 0.8127, 0.1341, 0.9671], ["B", 0.3439, 0.0565, 0.7536], ["O", 0.1995, 0.0244, 0.7464], ["B", 0.5823, 0.3326, 0.6716], ["O", 0.6842, 0.1449, 0.9183], ["O", 0.6758, 0.1354, 0.6384], ["B", 0.3259, 0.8483, 0.85], ["N", 0.4785, 0.4764, 0.5965], ["O", 0.9873, 0.0751, 0.6579], ["O", 0.5701, 0.9161, 0.8839], ["Ge", 0.3598, 0.5803, 0.8479], ["O", 0.8595, 0.693, 0.5964], ["N", 0.2977, 0.9237, 0.8279], ["Ge", 0.7034, 0.9167, 0.7664], ["O", 0.2607, 0.1291, 0.6879], ["N", 0.1554, 0.2739, 0.7542], ["O", 0.7538, 0.9258, 0.6769], ["B", 0.7897, 0.1799, 0.8578], ["B", 0.0572, 0.5969, 0.8954], ["O", 0.4026, 0.0363, 0.73], ["O", 0.3217, 0.6664, 0.9656], ["Ge", 0.2861, 0.9857, 0.6146], ["Ge", 0.9657, 0.6676, 0.7086], ["O", 0.364, 0.7787, 0.7781], ["Ge", 0.987, 0.3377, 0.6111], ["O", 0.3268, 0.5396, 0.7852], ["N", 0.3457, 0.6662, 0.599], ["N", 0.5415, 0.0144, 0.5967], ["Ge", 0.6216, 0.5507, 0.7081], ["O", 0.0034, 0.0255, 0.7127], ["O", 0.3135, 0.3917, 0.9193], ["N", 0.1203, 0.6405, 0.9185], ["O", 0.55, 0.8038, 0.647], ["N", 0.3611, 0.9069, 0.6386], ["Ge", 0.2554, 0.7472, 0.9421], ["Ge", 0.8275, 0.4942, 0.9482], ["Ge", 0.5111, 0.409, 0.8483], ["O", 0.2272, 0.5909, 0.6793], ["N", 0.414, 0.1027, 0.7791], ["O", 0.4803, 0.579, 0.6964], ["O", 0.9786, 0.541, 0.8734], ["N", 0.8993, 0.9235, 0.7631], ["Ge", 0.9812, 0.8287, 0.7953], ["B", 0.8585, 0.9428, 0.6583], ["O", 0.5947, 0.5381, 0.7436], ["Ge", 0.4816, 0.8368, 0.6161], ["N", 0.8248, 0.7637, 0.8155]]}, "definitions": "The barrier for holes is the channel's valence edge less the insulator's, and that for electrons is the insulator's conduction edge less the channel's. By our own rule, the glass's valence edge passes over one filled level for every 20 anions, which in oxides usually puts it 0.2 to 0.7 eV under the highest, and with nitrogen can put it further. Its conduction edge passes over up to as many empty levels that are spread over fewer than ten atoms.", "notes_on_the_results": {"why_null": "Most of this design's stacks have no gap, so charge can cross their interfaces and pin the line-up. The mean barriers are left null, as are those of each stack with no gap."}, "run_times": ["r²SCAN and HSE06 on the channel's crystal (8 atoms): 8 s on 16 vCPUs (Intel Xeon).", "melt, quench and vibrations of the glass with PET-MAD, 6 runs (123 atoms): 2,557 to 3,940 s each on 4 vCPUs (AMD EPYC).", "r²SCAN relaxation of the glass in the DFT code, 6 runs (123 atoms): 211 to 598 s each on 16 vCPUs (Intel Xeon).", "levels of the glass in the DFT code, once with HSE06 and twice with dielectric-dependent PBE0, 6 runs (123 atoms): 546 to 910 s each on 16 vCPUs (Intel Xeon).", "melt and quench of the insulator on the channel with PET-MAD, 10 runs (301 atoms): 1,029 to 2,739 s each on 16 vCPUs (AMD EPYC, Intel Xeon).", "r²SCAN relaxation of the stack in the DFT code, 10 runs (397 atoms): 210 to 754 s each on 16 vCPUs (Intel Xeon)."]}